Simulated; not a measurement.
{"formula": "YOBr", "space_group": "R-3m", "property": "effective masses", "method": {"name": "r²SCAN+rVV10 without spin–orbit coupling or phonons, as the bare bands' conductivity masses, averaged over each edge's carriers at 300 K", "program": "The DFT code and BoltzTraP2 26.3.1", "known_error": "In our tests against HSE06 with spin–orbit coupling, r²SCAN's mean masses were 8% off for the electrons of 12 semiconductors and 13% off for the holes of nine, which were mostly too light."}, "notes": ["A carrier's mass is the harmonic mean over directions.", "The distance to the next band is the least at one k-point, among the states within 0.1 eV of the edge.", "Values are capped at 50 mₑ. A heavier mass is only rough, and the interpolation's noise can make it far too light.", "Coordinates of k are in the reciprocal axes of the conventional cell.", "The remaining notes are on the crystal's structure and ground state.", "The gap in r²SCAN+rVV10 is typically 20 to 30% too narrow, by our tests."], "caution": "The crystal's structure or ground state is in some doubt; see the notes after the results.", "structure": {"cell": {"a": 3.817, "c": 29.67}, "sites": [["Y", "6c", 0, 0, 0.2144], ["O", "6c", 0, 0, 0.138], ["Br", "6c", 0, 0, 0.3875]], "relaxed_in": "r²SCAN+rVV10", "starting_structure": "a calculated one from the Alexandria database"}, "values": {"electron_mass_mₑ": 1.2, "electron_masses_by_direction_mₑ": {"in the ab plane": 0.83, "along c": "over 50"}, "electron_density_of_states_mass_mₑ": 3.7, "effective_density_of_conduction_states_at_300_K_per_cm3": 1.8e+20, "conduction_bottom_at": "near k = (0.33, 0.33, 0)", "distance_to_the_next_conduction_band_eV": 1.44, "hole_mass_mₑ": 2.1, "hole_masses_by_direction_mₑ": {"in the ab plane": 1.6, "along c": 6.8}, "hole_density_of_states_mass_mₑ": 4.2, "effective_density_of_valence_states_at_300_K_per_cm3": 2.2e+20, "valence_top_at": "zone-boundary point k = (0, 0, 1.5)", "distance_to_the_next_valence_band_eV": 0.0}, "ground_state": {"method": "r²SCAN+rVV10", "program": "dft", "energy_above_hull_meV_per_atom": 20, "magnetic_order": "none"}, "notes_on_the_results": {"notes": ["Electrons, whose edge lies at a point near k = (0.33, 0.33, 0): 0.83 mₑ in the ab plane and 160 along c, with a harmonic mean of 1.24. Their density-of-states mass, with all bands and valleys, is 3.71 mₑ. At the edge's own wavevector, the next band lies 1.53 eV higher. Among the states within 0.1 eV of the edge, that vertical distance falls to about 1.44 eV.", "Two bands meet at the valence top, to within 5 meV.", "The remaining notes are on the crystal's structure and ground state.", "The crystal lies 20 meV per atom above another structure of this formula, one from the Materials Project in space group P4/nmm."]}, "run_times": {"this_property": ["r²SCAN+rVV10 single point with band energies, 3 runs (6 atoms, 100 k-points): from 5 s (bands at 2 k-points) to 17 s (bands at 195 k-points) on 4 vCPUs (Intel Xeon), summing to 31 s.", "r²SCAN+rVV10 single point with band energies, 3 runs (6 atoms, 100 k-points): from 6 s (bands at 242 k-points) to 8 s (bands at 320 k-points) on 16 vCPUs (Intel Xeon), summing to 21 s.", "BoltzTraP2, band interpolation and Boltzmann transport (6 atoms, 6 bands, 457 irreducible k-points): 9 s on 4 vCPUs (AMD EPYC).", "Together these used 8.3 vCPU-minutes."]}}